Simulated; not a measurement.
{"formula": "Y2AlGe", "space_group": "Amm2", "property": "Bader charges", "method": {"name": "r²SCAN, with Bader's analysis of the density", "program": "our DFT code", "known_error": "In our tests on over 100 crystals, our DFT code's and VASP's mean charges of an element differed by 0.01 e in the median, and by about 0.3 e at most, in perchlorates, where our DFT code's match a calculation with all the electrons."}, "notes": ["Sites are numbered by element in the order of the structure's list, and are given only where an element's atoms differ by 0.05 e or more.", "A Bader charge is not an oxidation state: in a salt it's usually smaller, and in an alloy it also counts how the atoms share the space.", "Our own script averages the atoms' charges, and gives any maximum of the density on a bond between two like atoms of a non-metal or metalloid to those atoms.", "Electrons between the atoms, as in an electride, count as an atom's unless the density has a maximum there."], "caution": "The crystal's structure or ground state is in some doubt; see the notes after the results.", "values": {"mean_charges_e": {"Y": 1.5, "Al": -0.63, "Ge": -2.37}, "charges_of_unlike_sites_e": {"Y1": 1.54, "Y2": 1.46}, "mean_basin_volumes_Å3": {"Y": 18.0, "Al": 25.4, "Ge": 33.8}}, "structure": {"cell": {"a": 4.011, "b": 4.344, "c": 10.932}, "sites": [["Y", "2a", 0, 0, 0], ["Y", "2b", 0.5, 0, 0.2834], ["Al", "2a", 0, 0, 0.7142], ["Ge", "2b", 0.5, 0, 0.5652]], "relaxed_in": "r²SCAN", "starting_structure": "a calculated one, made by putting other elements into a structure from the Materials Project or the Crystallography Open Database and relaxing it with the learned potential PET-OMat"}, "ground_state": {"method": "r²SCAN", "program": "our DFT code", "energy_above_hull_meV_per_atom": 19, "magnetic_order": "antiferromagnetic"}, "notes_on_the_results": {"notes": ["The remaining notes are on the crystal's structure and ground state.", "Only some starts reach its moments, and DFT often gives such a metal moments that the real one lacks, so this one's may not be real."]}, "run_times": {"this_property": ["Our DFT code, r²SCAN single point with Bader charges (8 atoms, 1,080 k-points, spin-polarised): 54 s on 16 vCPUs (AMD EPYC)."]}}